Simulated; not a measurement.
{"series": "A molecule parts over two of the surface's atoms (the etchant: HF; the proton's relay: none; the earlier steps: 1 × HF on one cation; the atoms to which its halves are drawn: a cation and As)", "what_changes": "the surface and its site", "about": "These values are gathered from the members' own records, and the series may have further members that aren't given here. A pair of members is compared in the methods that have both. The methods disagree on it if two put it in opposite orders, each by more than any stated margin, and it's otherwise too close to tell if one is within that margin. Signs are counted likewise. A percentage is null where the mean size is within the margin. Agreement between methods doesn't show that they're right.", "quantities": [{"quantity": "the barrier from the lowest earlier minimum on the surface to the saddle, in eV", "methods_and_checks": ["Plane-wave PAW DFT on slabs in VASP 6.6.1, with no zero-point terms. A learned potential proposed the structures, r²SCAN+rVV10 converged them, and any other method is a single point on those. This sort of step hasn't been checked against measurements. Where 17 saddles from the same search were set against experiments, mostly for small molecules on silicon and metals, r²SCAN+rVV10's energy from the gas was off by 0.38 eV on average (70% of their mean size), and too low in 16. These checks, and any counts of repeated searches, are from calculations in our DFT code, another code. The quickest 26 of 28 steps that were searched afresh in both codes had the same sort of outcome, though in one a search found only a part of the path. Their r²SCAN+rVV10 barriers and other energies differed by a mean 0.018 eV (under 2%), and by at most 0.05 eV but for two reaction energies (0.13 and 0.28 eV), whose searches probably found different products. The other 2 weren't compared. RPBE has no dispersion term, so can put a state that dispersion binds, as it does a large adsorbed molecule, far too high. The methods' agreement is therefore also counted without it."], "members": [{"member": "bare GaAs(110); Ga and As", "note": "The reacting atom loses a halogen on the way, so the path doesn't end in the named product. Its path starts after some of the surface's atoms have changed their bonds, whose barrier wasn't calculated."}, {"member": "bare InAs(110); In and As", "note": "Its own record lists a doubt. In its path's product the new halogen lies nearer to a second cation, In53.", "r²SCAN+rVV10": 0.99, "HSE06-D3(BJ)": 1.06, "rev-vdW-DF2": 0.91, "RPBE": 0.87}, {"member": "bare In₀.₅Ga₀.₅As(110); Ga and As", "note": "Its own record lists a doubt. ", "r²SCAN+rVV10": 1.11, "HSE06-D3(BJ)": 1.19, "rev-vdW-DF2": 1.03, "RPBE": 1.06}, {"member": "bare In₀.₅Ga₀.₅As(110); In and As", "note": "The reacting atom loses a halogen on the way, so the path doesn't end in the named product. Its path starts after some of the surface's atoms have changed their bonds, whose barrier wasn't calculated."}], "agreement": {"margin": 0.03, "all methods but RPBE": {"on_each_member's_sign": {"agree": 2, "disagree": 0}, "on_each_pair's_order": {"agree": 1, "disagree": 0}}, "all methods": {"on_each_member's_sign": {"agree": 2, "disagree": 0}, "on_each_pair's_order": {"agree": 1, "disagree": 0}}, "HSE06-D3(BJ) against r²SCAN+rVV10": {"on_each_member's_sign": {"agree": 2, "disagree": 0}, "on_each_pair's_order": {"agree": 1, "disagree": 0}, "mean_difference": 0.075, "mean_absolute_difference_as_percent_of_the_mean_size": 7.1, "mean_absolute_difference_in_changes_between_members_as_percent_of_their_mean_size": 8.3}, "rev-vdW-DF2 against r²SCAN+rVV10": {"on_each_member's_sign": {"agree": 2, "disagree": 0}, "on_each_pair's_order": {"agree": 1, "disagree": 0}, "mean_difference": -0.08, "mean_absolute_difference_as_percent_of_the_mean_size": 7.6, "mean_absolute_difference_in_changes_between_members_as_percent_of_their_mean_size": 0.0}, "RPBE against r²SCAN+rVV10": {"on_each_member's_sign": {"agree": 2, "disagree": 0}, "on_each_pair's_order": {"agree": 1, "disagree": 0}, "mean_difference": -0.085, "mean_absolute_difference_as_percent_of_the_mean_size": 8.1, "mean_absolute_difference_in_changes_between_members_as_percent_of_their_mean_size": 58.3}}}, {"quantity": "the largest rise on the whole way from the reactants to the products, any desorption included, in eV", "methods_and_checks": ["Plane-wave PAW DFT on slabs in VASP 6.6.1, with no zero-point terms. A learned potential proposed the structures, r²SCAN+rVV10 converged them, and any other method is a single point on those. This sort of step hasn't been checked against measurements. Where 17 saddles from the same search were set against experiments, mostly for small molecules on silicon and metals, r²SCAN+rVV10's energy from the gas was off by 0.38 eV on average (70% of their mean size), and too low in 16. These checks, and any counts of repeated searches, are from calculations in our DFT code, another code. The quickest 26 of 28 steps that were searched afresh in both codes had the same sort of outcome, though in one a search found only a part of the path. Their r²SCAN+rVV10 barriers and other energies differed by a mean 0.018 eV (under 2%), and by at most 0.05 eV but for two reaction energies (0.13 and 0.28 eV), whose searches probably found different products. The other 2 weren't compared. RPBE has no dispersion term, so can put a state that dispersion binds, as it does a large adsorbed molecule, far too high. The methods' agreement is therefore also counted without it."], "members": [{"member": "bare GaAs(110); Ga and As", "note": "The reacting atom loses a halogen on the way, so the path doesn't end in the named product. Its path starts after some of the surface's atoms have changed their bonds, whose barrier wasn't calculated."}, {"member": "bare InAs(110); In and As", "note": "Its own record lists a doubt. In its path's product the new halogen lies nearer to a second cation, In53.", "r²SCAN+rVV10": 0.99, "HSE06-D3(BJ)": 1.06, "rev-vdW-DF2": 0.91, "RPBE": 0.87}, {"member": "bare In₀.₅Ga₀.₅As(110); Ga and As", "note": "Its own record lists a doubt. ", "r²SCAN+rVV10": 1.11, "HSE06-D3(BJ)": 1.19, "rev-vdW-DF2": 1.03, "RPBE": 1.06}, {"member": "bare In₀.₅Ga₀.₅As(110); In and As", "note": "The reacting atom loses a halogen on the way, so the path doesn't end in the named product. Its path starts after some of the surface's atoms have changed their bonds, whose barrier wasn't calculated."}], "agreement": {"margin": 0.03, "all methods but RPBE": {"on_each_member's_sign": {"agree": 2, "disagree": 0}, "on_each_pair's_order": {"agree": 1, "disagree": 0}}, "all methods": {"on_each_member's_sign": {"agree": 2, "disagree": 0}, "on_each_pair's_order": {"agree": 1, "disagree": 0}}, "HSE06-D3(BJ) against r²SCAN+rVV10": {"on_each_member's_sign": {"agree": 2, "disagree": 0}, "on_each_pair's_order": {"agree": 1, "disagree": 0}, "mean_difference": 0.075, "mean_absolute_difference_as_percent_of_the_mean_size": 7.1, "mean_absolute_difference_in_changes_between_members_as_percent_of_their_mean_size": 8.3}, "rev-vdW-DF2 against r²SCAN+rVV10": {"on_each_member's_sign": {"agree": 2, "disagree": 0}, "on_each_pair's_order": {"agree": 1, "disagree": 0}, "mean_difference": -0.08, "mean_absolute_difference_as_percent_of_the_mean_size": 7.6, "mean_absolute_difference_in_changes_between_members_as_percent_of_their_mean_size": 0.0}, "RPBE against r²SCAN+rVV10": {"on_each_member's_sign": {"agree": 2, "disagree": 0}, "on_each_pair's_order": {"agree": 1, "disagree": 0}, "mean_difference": -0.085, "mean_absolute_difference_as_percent_of_the_mean_size": 8.1, "mean_absolute_difference_in_changes_between_members_as_percent_of_their_mean_size": 58.3}}}, {"quantity": "the saddle's energy from the gas, in eV", "methods_and_checks": ["Plane-wave PAW DFT on slabs in VASP 6.6.1, with no zero-point terms. A learned potential proposed the structures, r²SCAN+rVV10 converged them, and any other method is a single point on those. This sort of step hasn't been checked against measurements. Where 17 saddles from the same search were set against experiments, mostly for small molecules on silicon and metals, r²SCAN+rVV10's energy from the gas was off by 0.38 eV on average (70% of their mean size), and too low in 16. These checks, and any counts of repeated searches, are from calculations in our DFT code, another code. The quickest 26 of 28 steps that were searched afresh in both codes had the same sort of outcome, though in one a search found only a part of the path. Their r²SCAN+rVV10 barriers and other energies differed by a mean 0.018 eV (under 2%), and by at most 0.05 eV but for two reaction energies (0.13 and 0.28 eV), whose searches probably found different products. The other 2 weren't compared. RPBE has no dispersion term, so can put a state that dispersion binds, as it does a large adsorbed molecule, far too high. The methods' agreement is therefore also counted without it."], "members": [{"member": "bare GaAs(110); Ga and As", "note": "The reacting atom loses a halogen on the way, so the path doesn't end in the named product. Its path starts after some of the surface's atoms have changed their bonds, whose barrier wasn't calculated."}, {"member": "bare InAs(110); In and As", "note": "Its own record lists a doubt. In its path's product the new halogen lies nearer to a second cation, In53.", "r²SCAN+rVV10": -0.19, "HSE06-D3(BJ)": 0.02, "rev-vdW-DF2": -0.14, "RPBE": 0.21}, {"member": "bare In₀.₅Ga₀.₅As(110); Ga and As", "note": "Its own record lists a doubt. ", "r²SCAN+rVV10": 0.0, "HSE06-D3(BJ)": 0.2, "rev-vdW-DF2": 0.07, "RPBE": 0.47}, {"member": "bare In₀.₅Ga₀.₅As(110); In and As", "note": "The reacting atom loses a halogen on the way, so the path doesn't end in the named product. Its path starts after some of the surface's atoms have changed their bonds, whose barrier wasn't calculated."}], "agreement": {"margin": 0.03, "all methods but RPBE": {"on_each_member's_sign": {"agree": 0, "disagree": 0, "too_close_to_tell": 2}, "on_each_pair's_order": {"agree": 1, "disagree": 0}}, "all methods": {"on_each_member's_sign": {"agree": 0, "disagree": 1, "too_close_to_tell": 1}, "on_each_pair's_order": {"agree": 1, "disagree": 0}}, "HSE06-D3(BJ) against r²SCAN+rVV10": {"on_each_member's_sign": {"agree": 0, "disagree": 0, "too_close_to_tell": 2}, "on_each_pair's_order": {"agree": 1, "disagree": 0}, "mean_difference": 0.205, "mean_absolute_difference_as_percent_of_the_mean_size": 215.8, "mean_absolute_difference_in_changes_between_members_as_percent_of_their_mean_size": 5.3}, "rev-vdW-DF2 against r²SCAN+rVV10": {"on_each_member's_sign": {"agree": 1, "disagree": 0, "too_close_to_tell": 1}, "on_each_pair's_order": {"agree": 1, "disagree": 0}, "mean_difference": 0.06, "mean_absolute_difference_as_percent_of_the_mean_size": 63.2, "mean_absolute_difference_in_changes_between_members_as_percent_of_their_mean_size": 10.5}, "RPBE against r²SCAN+rVV10": {"on_each_member's_sign": {"agree": 0, "disagree": 1, "too_close_to_tell": 1}, "on_each_pair's_order": {"agree": 1, "disagree": 0}, "mean_difference": 0.435, "mean_absolute_difference_as_percent_of_the_mean_size": 457.9, "mean_absolute_difference_in_changes_between_members_as_percent_of_their_mean_size": 36.8}}}, {"quantity": "the adsorption energy, in eV", "methods_and_checks": ["Plane-wave PAW DFT on slabs in VASP 6.6.1, with no zero-point terms. A learned potential proposed the structures, r²SCAN+rVV10 converged them, and any other method is a single point on those. This sort of step hasn't been checked against measurements. Where 17 saddles from the same search were set against experiments, mostly for small molecules on silicon and metals, r²SCAN+rVV10's energy from the gas was off by 0.38 eV on average (70% of their mean size), and too low in 16. These checks, and any counts of repeated searches, are from calculations in our DFT code, another code. The quickest 26 of 28 steps that were searched afresh in both codes had the same sort of outcome, though in one a search found only a part of the path. Their r²SCAN+rVV10 barriers and other energies differed by a mean 0.018 eV (under 2%), and by at most 0.05 eV but for two reaction energies (0.13 and 0.28 eV), whose searches probably found different products. The other 2 weren't compared. RPBE has no dispersion term, so can put a state that dispersion binds, as it does a large adsorbed molecule, far too high. The methods' agreement is therefore also counted without it."], "members": [{"member": "bare GaAs(110); Ga and As", "note": "Its own record lists a doubt. Its path starts after some of the surface's atoms have changed their bonds, whose barrier wasn't calculated.", "r²SCAN+rVV10": -0.97, "HSE06-D3(BJ)": -0.84, "rev-vdW-DF2": -0.84, "RPBE": -0.43}, {"member": "bare InAs(110); In and As", "note": "Its own record lists a doubt. In its path's product the new halogen lies nearer to a second cation, In53.", "r²SCAN+rVV10": -1.18, "HSE06-D3(BJ)": -1.03, "rev-vdW-DF2": -1.05, "RPBE": -0.66}, {"member": "bare In₀.₅Ga₀.₅As(110); Ga and As", "note": "Its own record lists a doubt.", "r²SCAN+rVV10": -1.11, "HSE06-D3(BJ)": -0.99, "rev-vdW-DF2": -0.95, "RPBE": -0.59}, {"member": "bare In₀.₅Ga₀.₅As(110); In and As", "note": "Its own record lists a doubt. Its path starts after some of the surface's atoms have changed their bonds, whose barrier wasn't calculated.", "r²SCAN+rVV10": -1.26, "HSE06-D3(BJ)": -1.13, "rev-vdW-DF2": -1.11, "RPBE": -0.71}], "agreement": {"margin": 0.03, "all methods but RPBE": {"on_each_member's_sign": {"agree": 4, "disagree": 0}, "on_each_pair's_order": {"agree": 6, "disagree": 0}}, "all methods": {"on_each_member's_sign": {"agree": 4, "disagree": 0}, "on_each_pair's_order": {"agree": 6, "disagree": 0}}, "HSE06-D3(BJ) against r²SCAN+rVV10": {"on_each_member's_sign": {"agree": 4, "disagree": 0}, "on_each_pair's_order": {"agree": 6, "disagree": 0}, "mean_difference": 0.133, "mean_absolute_difference_as_percent_of_the_mean_size": 11.7, "mean_absolute_difference_in_changes_between_members_as_percent_of_their_mean_size": 9.6}, "rev-vdW-DF2 against r²SCAN+rVV10": {"on_each_member's_sign": {"agree": 4, "disagree": 0}, "on_each_pair's_order": {"agree": 6, "disagree": 0}, "mean_difference": 0.142, "mean_absolute_difference_as_percent_of_the_mean_size": 12.6, "mean_absolute_difference_in_changes_between_members_as_percent_of_their_mean_size": 11.7}, "RPBE against r²SCAN+rVV10": {"on_each_member's_sign": {"agree": 4, "disagree": 0}, "on_each_pair's_order": {"agree": 6, "disagree": 0}, "mean_difference": 0.532, "mean_absolute_difference_as_percent_of_the_mean_size": 47.1, "mean_absolute_difference_in_changes_between_members_as_percent_of_their_mean_size": 11.7}}}, {"quantity": "the reaction energy, in eV", "methods_and_checks": ["Plane-wave PAW DFT on slabs in VASP 6.6.1, with no zero-point terms. A learned potential proposed the structures, r²SCAN+rVV10 converged them, and any other method is a single point on those. This sort of step hasn't been checked against measurements. Where 17 saddles from the same search were set against experiments, mostly for small molecules on silicon and metals, r²SCAN+rVV10's energy from the gas was off by 0.38 eV on average (70% of their mean size), and too low in 16. These checks, and any counts of repeated searches, are from calculations in our DFT code, another code. The quickest 26 of 28 steps that were searched afresh in both codes had the same sort of outcome, though in one a search found only a part of the path. Their r²SCAN+rVV10 barriers and other energies differed by a mean 0.018 eV (under 2%), and by at most 0.05 eV but for two reaction energies (0.13 and 0.28 eV), whose searches probably found different products. The other 2 weren't compared. RPBE has no dispersion term, so can put a state that dispersion binds, as it does a large adsorbed molecule, far too high. The methods' agreement is therefore also counted without it."], "members": [{"member": "bare GaAs(110); Ga and As", "note": "Other bonds changed too, so its value isn't this step's. Its path starts after some of the surface's atoms have changed their bonds, whose barrier wasn't calculated."}, {"member": "bare InAs(110); In and As", "note": "Its own record lists a doubt. In its path's product the new halogen lies nearer to a second cation, In53. Its path ends as *InF–F + H (on 1 As), where F63 is shared with In53.", "r²SCAN+rVV10": -0.49, "HSE06-D3(BJ)": -0.24, "rev-vdW-DF2": -0.38, "RPBE": -0.02}, {"member": "bare In₀.₅Ga₀.₅As(110); Ga and As", "note": "Its own record lists a doubt. Its path ends as *GaF–F + H (on 1 As). ", "r²SCAN+rVV10": -0.3, "HSE06-D3(BJ)": -0.08, "rev-vdW-DF2": -0.19, "RPBE": 0.22}, {"member": "bare In₀.₅Ga₀.₅As(110); In and As", "note": "Other bonds changed too, so its value isn't this step's. Its path starts after some of the surface's atoms have changed their bonds, whose barrier wasn't calculated."}], "agreement": {"margin": 0.03, "all methods but RPBE": {"on_each_member's_sign": {"agree": 2, "disagree": 0}, "on_each_pair's_order": {"agree": 1, "disagree": 0}}, "all methods": {"on_each_member's_sign": {"agree": 0, "disagree": 1, "too_close_to_tell": 1}, "on_each_pair's_order": {"agree": 1, "disagree": 0}}, "HSE06-D3(BJ) against r²SCAN+rVV10": {"on_each_member's_sign": {"agree": 2, "disagree": 0}, "on_each_pair's_order": {"agree": 1, "disagree": 0}, "mean_difference": 0.235, "mean_absolute_difference_as_percent_of_the_mean_size": 59.5, "mean_absolute_difference_in_changes_between_members_as_percent_of_their_mean_size": 15.8}, "rev-vdW-DF2 against r²SCAN+rVV10": {"on_each_member's_sign": {"agree": 2, "disagree": 0}, "on_each_pair's_order": {"agree": 1, "disagree": 0}, "mean_difference": 0.11, "mean_absolute_difference_as_percent_of_the_mean_size": 27.8, "mean_absolute_difference_in_changes_between_members_as_percent_of_their_mean_size": 0.0}, "RPBE against r²SCAN+rVV10": {"on_each_member's_sign": {"agree": 0, "disagree": 1, "too_close_to_tell": 1}, "on_each_pair's_order": {"agree": 1, "disagree": 0}, "mean_difference": 0.495, "mean_absolute_difference_as_percent_of_the_mean_size": 125.3, "mean_absolute_difference_in_changes_between_members_as_percent_of_their_mean_size": 26.3}}}]}